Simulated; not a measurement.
{"formula": "La3Mo2N6", "space_group": "I4/mmm", "property": "Bader charges", "method": {"name": "r²SCAN, with Bader's analysis of the density", "program": "our DFT code", "known_error": "In our tests on over 100 crystals, our DFT code's and VASP's mean charges of an element differed by 0.01 e in the median, and by about 0.3 e at most, in perchlorates, where our DFT code's match a calculation with all the electrons."}, "notes": ["A Bader charge is not an oxidation state: in a salt it's usually smaller, and in an alloy it also counts how the atoms share the space.", "Our own script averages the atoms' charges, and gives any maximum of the density on a bond between two like atoms of a non-metal or metalloid to those atoms.", "Electrons between the atoms, as in an electride, count as an atom's unless the density has a maximum there."], "values": {"mean_charges_e": {"La": 1.86, "Mo": 1.88, "N": -1.56}, "mean_basin_volumes_Å3": {"La": 18.8, "Mo": 11.9, "N": 13.3}}, "structure": {"cell": {"a": 4, "c": 20.01}, "sites": [["La", "2a", 0, 0, 0], ["La", "4e", 0, 0, 0.1808], ["Mo", "4e", 0, 0, 0.4002], ["N", "4e", 0, 0, 0.304], ["N", "8g", 0, 0.5, 0.0867]], "relaxed_in": "r²SCAN", "starting_structure": "a calculated one, made by putting other elements into a structure from the Materials Project or the Crystallography Open Database and relaxing it with the learned potential PET-OMat"}, "ground_state": {"method": "r²SCAN", "program": "our DFT code", "energy_above_hull_meV_per_atom": 53, "magnetic_order": "none"}, "run_times": {"this_property": ["Our DFT code, r²SCAN single point with Bader charges (11 atoms, 576 k-points): 19 s on 4 vCPUs (AMD EPYC)."]}}